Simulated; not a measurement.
{"formula": "C12H20F2GeN2O2", "space_group": "C2/c", "property": "effective masses", "method": {"name": "r²SCAN+rVV10 without spin–orbit coupling or phonons, as the bare bands' conductivity masses, averaged over each edge's carriers at 300 K", "program": "The DFT code and BoltzTraP2 26.3.1"}, "notes": ["A carrier's mass is the harmonic mean over directions.", "The distance to the next band is the least at one k-point, among the states within 0.1 eV of the edge.", "Values are capped at 50 mₑ. A heavier mass is only rough, and the interpolation's noise can make it far too light.", "Coordinates of k are in the reciprocal axes of the conventional cell.", "The remaining notes are on the crystal's structure and ground state.", "In a crystal of molecules, the gap in r²SCAN+rVV10 was typically 35 to 45% narrower than by G₀W₀ in our tests."], "caution": "Some of these results are doubtful; see the notes after them.", "structure": {"cell": {"a": 17.488, "b": 7.618, "c": 12.531, "beta": 130.08}, "sites": [["N", "8f", 0.1072, 0.2224, 0.488], ["H", "8f", 0.0092, 0.3773, 0.0608], ["H", "8f", 0.0569, 0.0926, 0.5794], ["H", "8f", 0.1025, 0.4943, 0.5099], ["H", "8f", 0.0987, 0.1794, 0.0009], ["H", "8f", 0.14, 0.1024, 0.8554], ["H", "8f", 0.1515, 0.2474, 0.6853], ["H", "8f", 0.2057, 0.0728, 0.2498], ["H", "8f", 0.2241, 0.2403, 0.0947], ["H", "8f", 0.222, 0.4503, 0.2784], ["H", "8f", 0.2543, 0.0065, 0.9978], ["Ge", "4e", 0, 0.4398, 0.25], ["C", "8f", 0.0535, 0.3875, 0.4401], ["C", "8f", 0.1272, 0.1478, 0.4122], ["C", "8f", 0.1277, 0.1423, 0.6105], ["C", "8f", 0.174, 0.1278, 0.0547], ["C", "8f", 0.1764, 0.0283, 0.9517], ["C", "8f", 0.2036, -0.0044, 0.6713], ["O", "8f", 0.1044, 0.2258, 0.3063], ["F", "8f", 0.0898, 0.3983, 0.7866]], "relaxed_in": "r²SCAN+rVV10", "starting_structure": "a measured one from the Crystallography Open Database"}, "values": {"electron_mass_mₑ": 4.2, "electron_masses_by_direction_mₑ": {"along b": 2.4, "at 5° from a": 5.1, "at 5° from the normal to the ab plane": 10}, "electron_density_of_states_mass_mₑ": 6.8, "effective_density_of_conduction_states_at_300_K_per_cm3": 4.5e+20, "conduction_bottom_at": "near k = (0.28, 0.57, −0.12)", "distance_to_the_next_conduction_band_eV": 0.0, "hole_mass_mₑ": 6.7, "hole_masses_by_direction_mₑ": {"along b": 4.3, "along c": 4.7, "normal to the bc plane": "over 50"}, "hole_density_of_states_mass_mₑ": 7.7, "effective_density_of_valence_states_at_300_K_per_cm3": 5.3e+20, "valence_top_at": "zone-boundary point k = (0.5, 0.5, 0)", "distance_to_the_next_valence_band_eV": 0.0}, "ground_state": {"method": "r²SCAN+rVV10", "program": "dft", "energy_above_hull_meV_per_atom": 137, "magnetic_order": "none"}, "notes_on_the_results": {"notes": ["The conduction band comes within 0.02 eV of its bottom at the zone-boundary point k = (0.5, 0.5, 0) too.", "Holes, whose edge lies at the zone-boundary point k = (0.5, 0.5, 0): 4.35 mₑ along b, 4.73 along c and 140 normal to the bc plane, with a harmonic mean of 6.69. Their density-of-states mass, with all bands and valleys, is 7.69 mₑ. At the edge's own wavevector, the next band lies 0.20 eV lower. Among the states within 0.1 eV of the edge, that vertical distance falls to zero.", "HSE06 puts the valence top near k = (0.33, 0.56, −0.08), so the holes' masses may differ from these.", "The remaining notes are on the crystal's structure and ground state.", "Its volume ends 6% smaller than in the measured structure from which it began. The calculation leaves out thermal and zero-point expansion."], "on_the_method": {"known_error": "We have no test on crystals of molecules or on bands as narrow as its electrons' and holes', whose masses depend strongly on the functional, and whose real carriers often hop as small polarons."}}, "run_times": {"this_property": ["r²SCAN+rVV10 single point with band energies, 7 runs (78 atoms, 18 k-points): from 10 s (bands at 32 k-points) to 1.9 min (bands at 320 k-points) on 16 vCPUs, summing to 5.7 min.", "BoltzTraP2, band interpolation and Boltzmann transport (78 atoms, 10 bands, 422 irreducible k-points): 12 s on 4 vCPUs (AMD EPYC).", "Together these used 93 vCPU-minutes."]}}